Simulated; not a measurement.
{"formula": "FrCaH3", "space_group": "Pm-3m", "property": "spin–orbit splittings at the band edges", "method": {"name": "r²SCAN with spin–orbit coupling", "program": "dft", "known_error": "In our tests on 11 semiconductors with no atom heavier than tellurium, r²SCAN's split-off energies were typically 5% under the measured ones (in Carrier and Wei, arXiv:cond-mat/0403409), while its gaps are usually too narrow, and its spin splittings have had only one test against measurement (Sakano et al., arXiv:1205.3005)."}, "notes": ["The bands, and so the gap, were made self-consistent with spin–orbit coupling, with no atom moved.", "The crystal has an inversion, which with time reversal keeps every level twofold, so no band's spins are split.", "The remaining notes are on the crystal's structure and ground state.", "Rough estimates, from structures that learned potentials relaxed, put some other structures of this formula higher, and DFT didn't calculate them.", "Nearly all the compounds of Fr from which the hull is built are copies of like elements' compounds, so a missing competing phase is likelier than usual.", "The gap in r²SCAN is typically 20 to 30% too narrow, by our tests.", "With spin–orbit coupling a gap in r²SCAN is usually too narrow, so it needn't be nearer the real one than the gap without."], "structure": {"cell": {"a": 4.645}, "sites": [["Fr", "1a", 0, 0, 0], ["Ca", "1b", 0.5, 0.5, 0.5], ["H", "3c", 0, 0.5, 0.5]], "relaxed_in": "r²SCAN", "starting_structure": "a guess, made by putting other elements into another crystal's structure, with its cell estimated from like compounds, by learned potentials and a fit to DFT's volumes"}, "values": {"r²SCAN_gap_without_the_coupling_eV": 3.38, "r²SCAN_gap_with_the_coupling_eV": 3.21, "valence_top_at": "M", "conduction_bottom_at": "M", "valence_spin_splitting_meV": 0, "valence_spin_splitting_coefficient_α_eV_Å": 0, "conduction_spin_splitting_meV": 0, "conduction_spin_splitting_coefficient_α_eV_Å": 0}, "ground_state": {"method": "r²SCAN", "program": "dft", "energy_above_hull_meV_per_atom": 13, "magnetic_order": "none"}, "notes_on_the_results": {"notes": ["Without the coupling, neither edge is a threefold level that lies clear of the other bands, so no split-off energy is given."]}, "run_times": {"this_property": ["r²SCAN+SOC single point with band energies (5 atoms, 5×5×5 k-mesh, with a search for the band edges over many further k-points): 9 s on 16 vCPUs (AMD EPYC)."]}}